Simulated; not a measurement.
{"formula": "VO2", "space_group": "Pnma", "property": "core-level binding energy in X-ray photoemission", "of": {"line": "V 2p3/2"}, "method": {"name": "r²SCAN+U (U = 1 eV on V) without the valence electrons' spin–orbit coupling, with a core electron lifted to the Fermi level on one atom in a supercell of 72 atoms, and the valence electrons relaxed (ΔSCF)", "program": "dft", "known_error": "We have set no line with a U against a measurement. Without one, r²SCAN's own energies in crystals with a gap were usually too high, by up to 1.3 eV for a 1s line and 3.8 for others."}, "notes": ["The spins were started in the crystal's ferromagnetic order. The calculated moment on V, if it is real, would split the line into a multiplet. The hole's spin is lined up with it in the cheaper way, and only that one energy is given. Whether the hole leaves its atom in the same spin state isn't checked.", "The energies are the calculation's own, with no measured line to set their scale. In the supercell, the DFT code's search for a lower state of the electrons was off. Satellites, vibrations and surfaces are left out.", "The remaining notes are on the crystal's structure and ground state.", "A real form can lie above another if it is made at high pressure or temperature. DFT can also misrank two forms, as r²SCAN puts rutile above anatase, and hcp Co above bcc.", "r²SCAN+U can choose the wrong magnetic order, or give one to a crystal that really has none.", "A U can give moments to a compound with one d electron that really has none, as it does the metal SrVO₃, and VO₂, whose ions really pair."], "caution": "Some of these results are doubtful; see the notes after them.", "values": {"binding_energy_from_the_fermi_level_eV": null, "counted_from": "the Fermi level"}, "structure": {"cell": {"a": 9.379, "b": 2.85, "c": 4.795}, "sites": [["V", "4c", 0.1368, 0.25, 0.0767], ["O", "4c", 0.2691, 0.25, 0.3664], ["O", "4c", 0.4735, 0.25, 0.7109]], "relaxed_in": "r²SCAN+U (U = 1 eV on V)", "starting_structure": "a measured one from the Crystallography Open Database"}, "ground_state": {"method": "r²SCAN+U", "program": "dft", "energy_above_hull_meV_per_atom": 81, "magnetic_order": "ferromagnetic"}, "notes_on_the_results": {"notes": ["A magnetic oxide or halide that has no gap here may be a false metal, whose orbitals can rearrange throughout the supercell once the hole lowers the symmetry, and so make the hole too cheap. A check of that in a cell of another size gave no result, so these numbers aren't counted as this crystal's values.", "These are the figures that aren't counted. V 515.15 eV.", "The DFT code warns that with the hole the electrons may not have ended in the intended state or in the lowest, so that energy is less sure.", "The remaining notes are on the crystal's structure and ground state.", "Started from a learned potential's guess instead, DFT relaxes the crystal into another form, with space group Pnma and 10.74 Å³ per atom, which is 27 meV per atom lower.", "The crystal lies 81 meV per atom above another structure of this formula, one from our own calculations in space group P2_1/c.", "Another structure of this formula, a measured one (COD 3000344) in space group P2_1/c, lies 72 meV per atom below the crystal.", "The crystal comes out as a metal with its U, which suits insulators: a U favours moments, and an order of charges or orbitals that would open a gap can be missed."]}, "run_times": {"this_property": ["r²SCAN+U single point (12 atoms, 192 k-points, spin-polarised): 23 s on 4 vCPUs (AMD EPYC).", "r²SCAN+U ΔSCF core-level binding energy from a ground state and a core-hole run (72 atoms, 32 k-points, spin-polarised): 11 min on 16 vCPUs (AMD EPYC).", "r²SCAN single point (12 atoms, 192 k-points, spin-polarised): 40 s on 4 vCPUs (AMD EPYC).", "r²SCAN ΔSCF core-level binding energy from a ground state and a core-hole run (72 atoms, 32 k-points, spin-polarised): 8.6 min on 16 vCPUs (AMD EPYC).", "r²SCAN+U ΔSCF core-level binding energy from a ground state and a core-hole run, with its SCF unconverged (24 atoms, 108 k-points, spin-polarised): 4.8 min on 16 vCPUs (AMD EPYC).", "Together these used 6.6 vCPU-hours."]}}